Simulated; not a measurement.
{"formula": "Ti6In2C", "space_group": "Fm-3m", "property": "a calculation that gave no result", "of": {"calculation": "magnetocrystalline anisotropy", "settings": {"functional": "r2SCAN", "self-consistent": false}}, "method": {"name": "magnetocrystalline anisotropy, for the crystal as relaxed in r²SCAN", "program": "dft"}, "notes": ["The remaining notes are on the crystal's structure and ground state.", "r²SCAN can give a metal moments that are too large, or that the real one lacks, and can choose the wrong order."], "structure": {"cell": {"a": 8.427}, "sites": [["Ti", "24e", 0.2524, 0, 0], ["In", "8c", 0.25, 0.25, 0.25], ["C", "4a", 0, 0, 0]], "relaxed_in": "r²SCAN", "starting_structure": "a calculated one from the Alexandria database"}, "ground_state": {"method": "r²SCAN", "program": "dft", "energy_above_hull_meV_per_atom": 30, "magnetic_order": "ferromagnetic"}, "notes_on_the_results": {"notes": ["No orbital moments are given, since the spins' response to spin–orbit coupling could not be solved. By its cubic symmetry the crystal has no anisotropy of second order."]}, "run_times": {"this_calculation": ["r²SCAN single point with force-theorem magnetic anisotropy, stopped by an error (9 atoms, 7×7×7 k-mesh, spin-polarised): 16 s on 16 vCPUs (Intel Xeon)."]}}